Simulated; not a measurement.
{"formula": "Mo2SiP", "space_group": "Imm2", "property": "Bader charges", "method": {"name": "r²SCAN, with Bader's analysis of the density", "program": "our DFT code", "known_error": "In our tests on over 100 crystals, our DFT code's and VASP's mean charges of an element differed by 0.01 e in the median, and by about 0.3 e at most, in perchlorates, where our DFT code's match a calculation with all the electrons."}, "notes": ["Sites are numbered by element in the order of the structure's list, and are given only where an element's atoms differ by 0.05 e or more.", "A Bader charge is not an oxidation state: in a salt it's usually smaller, and in an alloy it also counts how the atoms share the space.", "Our own script averages the atoms' charges, and gives any maximum of the density on a bond between two like atoms of a non-metal or metalloid to those atoms.", "Electrons between the atoms, as in an electride, count as an atom's unless the density has a maximum there."], "values": {"mean_charges_e": {"Mo": 0.51, "Si": -0.18, "P": -0.84}, "charges_of_unlike_sites_e": {"Mo1": 0.39, "Mo2": 0.64}, "mean_basin_volumes_Å3": {"Mo": 14.7, "Si": 13.9, "P": 15.4}}, "structure": {"cell": {"a": 3.242, "b": 3.309, "c": 10.961}, "sites": [["Mo", "2a", 0, 0, 0], ["Mo", "2b", 0, 0.5, 0.2463], ["Si", "2a", 0, 0, 0.4195], ["P", "2b", 0, 0.5, 0.6681]], "relaxed_in": "r²SCAN", "starting_structure": "a calculated one from the Alexandria database"}, "ground_state": {"method": "r²SCAN", "program": "our DFT code", "energy_above_hull_meV_per_atom": 100, "magnetic_order": "none"}, "run_times": {"this_property": ["Our DFT code, r²SCAN single point with Bader charges (4 atoms, 3,840 k-points): 50 s on 4 vCPUs (Intel Xeon)."]}}